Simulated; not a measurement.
{"formula": "Ag3Bi3TiS8", "space_group": "R-3m", "property": "Seebeck coefficient against doping and temperature", "of": {"carriers": "holes"}, "method": {"name": "Boltzmann equation at a constant relaxation time, on HSE06's bands with spin–orbit coupling, as our own script fitted them to its levels and r²SCAN's", "program": "The DFT code and BoltzTraP2 26.3.1", "known_error": "In our tests on 16 doped crystals with gaps under 1 eV in r²SCAN, it missed 66 measured coefficients by 20 μV/K in the median, and nine in ten by under 70."}, "notes": ["BoltzTraP2 interpolated the bands from 293 k-points that symmetry leaves distinct, and misses further points near the edges by about 3 meV.", "Each mass is that of one parabolic band with as many holes and the same conductivity or Seebeck coefficient. Those are of the holes alone, and count the undoped crystal's own among them.", "The values without an axis are for grains of all orientations side by side.", "While one sign of carrier conducts, the coefficient depends on how the relaxation time changes with energy, and not on its length. The second set of values has scattering in proportion to the density of states, which in doped crystals missed measurements by more, nearly always falling short, and sometimes had the wrong sign.", "Doping only moves the Fermi level in the static crystal's bands, which is crude at 10²¹ per cm³. Phonon drag and polarons are left out, and whether the crystal can be so doped or so heated isn't calculated.", "The remaining notes are on the crystal's structure and ground state.", "r²SCAN puts Cu's and Ag's filled d levels too high, so such a compound's gap is typically 0.6 to 1.1 eV too narrow, and can close."], "caution": "Some of these results are doubtful; see the notes after them.", "structure": {"cell": {"a": 7.88, "c": 19.103}, "sites": [["Ag", "9d", 0.5, 0, 0.5], ["Bi", "9e", 0.5, 0, 0], ["Ti", "3a", 0, 0, 0], ["S", "6c", 0, 0, 0.2455], ["S", "18h", 0.1483, 0.8517, 0.0756]], "relaxed_in": "r²SCAN", "starting_structure": "a calculated one from the Alexandria database"}, "values": {"net_doping_per_cm3": [1e+18, 1e+19, 1e+20, 1e+21], "seebeck_coefficient_microvolt_per_K": {"300 K": [442, 250, 102, 25], "600 K": [551, 356, 177, 66], "900 K": [529, 422, 236, 103]}, "seebeck_coefficient_with_scattering_by_density_of_states_microvolt_per_K": {"300 K": [378, 188, 42, -28], "600 K": [472, 277, 100, -5], "900 K": [483, 336, 150, 23]}, "seebeck_coefficient_by_axis_microvolt_per_K": {"a": {"300 K": [440, 249, 101, 21], "600 K": [548, 352, 174, 62], "900 K": [525, 418, 232, 100]}, "c": {"300 K": [451, 259, 110, 37], "600 K": [565, 369, 191, 78], "900 K": [544, 439, 253, 114]}}, "conductivity_over_relaxation_time_1e18_per_ohm_m_s": {"300 K": [0.11, 1.1, 9.8, 48], "600 K": [0.094, 0.93, 8.4, 47], "900 K": [0.11, 0.75, 6.9, 45]}, "conductivity_over_relaxation_time_by_axis_1e18_per_ohm_m_s": {"a": {"300 K": [0.14, 1.4, 12, 54], "600 K": [0.11, 1.1, 10, 54], "900 K": [0.13, 0.9, 8.3, 52]}, "c": {"300 K": [0.058, 0.58, 5.4, 35], "600 K": [0.052, 0.52, 4.9, 34], "900 K": [0.063, 0.45, 4.3, 32]}}, "undoped_seebeck_coefficient_microvolt_per_K": {"600 K": 552, "900 K": 423}, "undoped_seebeck_coefficient_with_scattering_by_density_of_states_microvolt_per_K": {"600 K": 620, "900 K": 472}, "undoped_seebeck_coefficient_by_axis_microvolt_per_K": {"a": {"600 K": 549, "900 K": 421}, "c": {"600 K": 569, "900 K": 431}}, "undoped_conductivity_over_relaxation_time_1e18_per_ohm_m_s": {"600 K": 0.0016, "900 K": 0.06}, "undoped_conductivity_over_relaxation_time_by_axis_1e18_per_ohm_m_s": {"a": {"600 K": 0.002, "900 K": 0.072}, "c": {"600 K": 0.0009, "900 K": 0.036}}, "undoped_carriers_of_each_sign_per_cm3": {"600 K": 1.4e+16, "900 K": 6.7e+17}, "fermi_level_below_the_valence_band_top_eV": {"300 K": [-0.07, 0.0, 0.1, 0.32], "600 K": [-0.2, -0.08, 0.06, 0.3], "900 K": [-0.34, -0.19, 0.01, 0.28]}, "conductivity_mass_in_electron_masses": {"300 K": [0.25, 0.25, 0.29, 0.59], "600 K": [0.3, 0.3, 0.34, 0.6], "900 K": [0.37, 0.38, 0.41, 0.62]}, "seebeck_mass_in_electron_masses": {"300 K": [0.67, 0.68, 0.8, 0.84], "600 K": [0.78, 0.79, 0.85, 1.1], "900 K": [0.9, 0.9, 0.94, 1.2]}, "highest_power_factor_over_relaxation_time_1e10_W_per_m_K2_s": {"300 K": 10, "600 K": 27, "900 K": 48}, "doping_at_that_power_factor_per_cm3": {"300 K": 1e+20, "600 K": 2e+20, "900 K": 1e+21}, "seebeck_coefficient_at_that_power_factor_microvolt_per_K": {"300 K": 91, "600 K": 145, "900 K": 103}, "with_a_coefficient_of_at_least_100_microvolt_per_K": {"highest_power_factor_over_relaxation_time_1e10_W_per_m_K2_s": {"300 K": 10}, "doping_at_that_power_factor_per_cm3": {"300 K": 1e+20}, "seebeck_coefficient_at_that_power_factor_microvolt_per_K": {"300 K": 101}}, "gap_of_these_bands_eV": 0.89}, "ground_state": {"method": "r²SCAN", "program": "dft", "energy_above_hull_meV_per_atom": 30, "magnetic_order": "none"}, "notes_on_the_results": {"notes": ["The bands are r²SCAN's, corrected by a fit to HSE06's own levels at 46 k-points. Near the edges the fit misses a point that is left out of it by about 16 meV, on average.", "The bands have a gap of 0.89 eV, against a gap of 0.54 eV in r²SCAN with spin–orbit coupling.", "Within 0.3 eV of their top, the valence bands have maxima at the zone-boundary point k = (0, 0.5, 1) (3 valleys). Here k is in the reciprocal axes of the conventional cell. Valleys with a barrier of under 15 meV between them count as one.", "The undoped crystal's own electrons and holes change the coefficient by 10 μV/K or more up to 10¹⁸ per cm³ at 900 K, and the second set's often at heavier doping and lower temperature too. Those values hang on the gap, and on giving electrons and holes the same relaxation time.", "The undoped values hang on the gap, and the coefficient above all on the assumption that electrons and holes have the same relaxation time. At 600 K they hold only for a perfect crystal, since a real one's defects can outnumber so few carriers. At 300 K the gap is too wide for the sums to give them.", "The highest power factor is sought among the dopings of 10¹⁷ to 10²¹ per cm³ that give the coefficient the carriers' own sign, and leave the Fermi level within 0.5 eV of the gap. At 900 K it is still rising at one of those limits. At 300 K its coefficient is under 100 μV/K in size, so the carriers' own conduction of heat would leave a poor thermoelectric."]}, "run_times": {"this_property": ["r²SCAN+SOC single point with band energies, 10 runs (15 atoms, 4×4×4 k-mesh): from 18 s (bands at 4 k-points) to 99 s (bands at 66 k-points) on 16 vCPUs, summing to 6.4 min.", "Gaussian-process model of a hybrid's correction to the bands, 4 runs: 1 to 2 s each on 4 vCPUs (AMD EPYC), summing to 7 s.", "HSE06+SOC single point with band energies, 4 runs (15 atoms, 16 k-points, light settings): from 2.6 min to 3.2 min (both of those: bands at 12 k-points) on 32 vCPUs (Intel Xeon), summing to 12 min.", "BoltzTraP2, band interpolation and Boltzmann transport (15 atoms, 12 bands, 293 irreducible k-points): 9 s on 4 vCPUs (AMD EPYC).", "BoltzTraP2, band interpolation and search for valleys (15 atoms, 12 bands, 293 irreducible k-points): 6 s on 4 vCPUs (AMD EPYC).", "Together these used 8.1 vCPU-hours."]}}